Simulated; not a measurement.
{"formula": "BaHf2O5", "space_group": "C2/m", "property": "point defect", "of": {"defect": "O vacancy", "site": ["O", "4i", 0.297, 0, 0.6213]}, "method": {"name": "DD-RSH-CAM supercell at one k-point, with the atoms held where r²SCAN left them after a search in PBEsol, and corrected for its size", "program": "VASP 6.6.1, with our DFT code for the band gap and the permittivities, and pydefect 0.10.1 for the correction", "known_error": "Seven anion vacancies' levels were 0.2 eV from measured ones on average."}, "notes": ["Charges from +2 to 0 were calculated, in a supercell of 72 atoms whose images lie 9.8 Å apart. There, at one mean-value k-point, away from Γ, VASP relaxed seven defect structures with PBEsol, and then, with r²SCAN, the best at each charge that the defect held. A relaxation stops, often at its first step in the second functional, once it is predicted to gain under 4 meV more in the first or 8 meV in the second, and that gain is counted. One that runs out of steps may have up to 50 meV left. The size correction (after Kumagai and Oba) uses a static permittivity of 19 to 35 by axis. Of three sites it is on the one that is lowest at a charge of +2, by 1.07 and 3.42 eV in PBEsol. Its other charges were started only there, and on another site its levels may differ. Of the eight sites that O has, only three were calculated.", "VASP then ran DD-RSH-CAM on three of the defect's structures and on the perfect cell, with the atoms held. Those are the states that were stable in r²SCAN or might become so, and the hybrid hasn't tested any other charge. The valence-band top is the perfect cell's highest level, moved by r²SCAN's step from its k-point to the true top, and the gap of 6.5 eV is DD-RSH-CAM's by our DFT code. These values leave out spin–orbit coupling, which hardly changes the ground state's gap. DD-RSH-CAM's share of exact exchange falls from 100% at short range to 25% at long range, which is the inverse of the crystal's electronic permittivity, and is half way between at 0.3 Å. Where a band edge is made of d levels whose shell isn't full, DD-RSH-CAM's gap can be far too wide: by 1 to 3 eV in the monoxides from MnO to NiO (Liu et al., 2020, J. Phys.: Condens. Matter 32, 015502). In our tests it is 0.7 eV too wide in TiO₂, whose shell is empty, and in LiCoO₂, whose cobalt has no moment, it is 6.5 eV where HSE06 gives 4.2.", "The remaining notes are on the crystal's structure and ground state.", "The gap in r²SCAN is typically 20 to 30% too narrow, by our tests."], "caution": "Some of these results are doubtful; see the notes after them.", "values": {"host_band_gap_eV": 6.5, "stable_charges": [2, 1, 0], "further_charges_may_be_stable": true, "transition_levels": [{"charges": "+2/+1", "above_valence_band_eV": 4.41, "below_conduction_band_eV": 2.09}, {"charges": "+1/0", "above_valence_band_eV": 5.27, "below_conduction_band_eV": 1.23}]}, "structure": {"cell": {"a": 18.239, "b": 4.098, "c": 9.808, "beta": 102.3}, "sites": [["Ba", "2a", 0, 0, 0], ["Ba", "4i", 0.1484, 0, 0.4995], ["Hf", "4i", 0.2919, 0, 0.1292], ["Hf", "4i", 0.3421, 0, 0.8177], ["Hf", "4i", 0.462, 0, 0.2918], ["O", "2d", 0, 0.5, 0.5], ["O", "4i", 0.0379, 0, 0.7226], ["O", "4i", 0.1765, 0, 0.1612], ["O", "4i", 0.2371, 0, 0.8993], ["O", "4i", 0.297, 0, 0.6213], ["O", "4i", 0.3501, 0, 0.3193], ["O", "4i", 0.3872, 0, 0.0605], ["O", "4i", 0.4489, 0, 0.8077]], "relaxed_in": "r²SCAN", "starting_structure": "a guess, made by putting other elements into another crystal's structure, and relaxing or resizing it with learned potentials"}, "ground_state": {"method": "r²SCAN", "program": "our DFT code", "energy_above_hull_meV_per_atom": 93, "magnetic_order": "none"}, "notes_on_the_results": {"notes": ["As the Fermi level rises through the gap, the defect's charge goes from +2 to +1, then 0. (+2/+1) lies 4.41 eV above the valence-band top and 2.09 eV below the conduction-band bottom. (+1/0) lies 5.27 eV above the valence-band top and 1.23 eV below the conduction-band bottom. No negative state was found to be stable in the gap.", "Counting from the valence-band top, the study from r²SCAN's energies, in HSE06's gap of 5.1 eV, has (+2/+1) at 3.46 eV; (+1/0) at 4.37 eV. That puts (+2/+1) 1.65 eV and (+1/0) 0.74 eV below HSE06's conduction-band bottom.", "At a charge of +2, its nearest Hf (at first 1.93 Å away) moves about 0.45 Å outwards. At a charge of +1, with one unpaired electron and 54% of the atoms' spin on one Hf, its nearest Hf (at first 1.93 Å away) moves about 0.25 Å outwards. At a charge of 0, its nearest Hf (at first 1.93 Å away) moves about 0.05 Å outwards.", "At a charge of +1, DD-RSH-CAM leaves a force of 0.8 eV/Å, net of any in the perfect cell, on an atom, so that state might gain up to some tenths of an eV by relaxing.", "No run was made at a negative charge, since the search stops where PBEsol shows no level of the defect's own for more electrons, so such a state isn't ruled out."]}, "run_times": {"this_property": ["Our DFT code, r²SCAN DFPT permittivity and Born charges with their ground state (24 atoms, 24 k-points, further k-points of its own for the field's response): 41 s on 16 vCPUs (AMD EPYC).", "Our DFT code, RPA@r²SCAN dielectric matrix at one q-point with its ground state (24 atoms, 3 k-points, 1,494 empty bands, 150 eV screening cutoff): 66 s on 16 vCPUs (AMD EPYC).", "Our DFT code, DD-RSH-CAM single point (24 atoms, 25 k-points): 3.0 min on 16 vCPUs (AMD EPYC).", "Our DFT code, DD-RSH-CAM's screened stand-in single point with band energies (24 atoms, 25 k-points, bands at 2 k-points): 4.5 min on 16 vCPUs (AMD EPYC).", "Our DFT code, r²SCAN single point (24 atoms, 24 k-points): 13 s on 4 vCPUs (AMD EPYC).", "Our DFT code, HSE06 single point with band energies (24 atoms, 25 k-points, bands at 2 k-points): 3.7 min on 16 vCPUs (Intel Xeon).", "Our DFT code, r²SCAN single point with band energies (24 atoms, 60 k-points, bands at 4 k-points): 11 s on 16 vCPUs (AMD EPYC).", "Our DFT code, r²SCAN DFPT Γ-point phonons, permittivity and Born charges with their ground state (24 atoms, 24 k-points, further k-points of its own for the field's response): 95 s on 16 vCPUs (AMD EPYC).", "pydefect, finite-size charge corrections, 10 runs: 2 to 3 s each on 4 vCPUs, summing to 25 s.", "Its runs, timed or not, include those on the perfect crystal, and the semilocal search for the defect's structures."]}}